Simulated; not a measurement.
{"material": "P3₂21 SiO₂(01-11) on Im-3m Ta(100)", "what": "A dielectric film's permittivity, and the inverse capacitance of its ideal interface, calculated in r²SCAN+rVV10", "check_against_measurements": "The interface capacitance from this method failed its check against measurements, so it is only an ideal, abrupt interface's and shouldn't be taken for a real device's. On six measured capacitors it did worse than guessing, being about 60 m²/F too low for two of amorphous Al₂O₃, for which sapphire stood in, and from 7 too low to 9 too high for the others. The permittivities were far better than guessing, but also missed the bars that were set beforehand: the static one through a few crystals with soft modes, and the electronic one narrowly.", "cell": {"method": "Both lattices are from r²SCAN+rVV10 in VASP, and the electrode is strained to fit the film. This is the pair's smallest fit, whose faces needn't be those that would grow. The learned potential PET-MAD, with D3's dispersion, relaxed 32 placings and chose the endings and how the two lie. r²SCAN+rVV10 in our DFT code then relaxed the stack to 0.01 eV/Å, within any symmetry that it nearly had, and with the electrode's last 3 Å held where that potential left it. The DFT runs have no spin. It wasn't searched for unstable modes, and nothing tests whether the two would react.", "film": {"bulk_lattice_lengths_A": [4.874, 4.874, 5.383], "atoms": 63, "thickness_between_outer_atoms_A": 21.9, "plane_at_the_interface_before_relaxing": "1 O"}, "electrode": {"bulk_lattice_lengths_A": [3.294, 3.294, 3.294], "atoms": 18, "thickness_between_outer_atoms_A": 7.9, "plane_at_the_interface_before_relaxing": "3 Ta", "strain_in_the_plane": "+4.6% and −2.1%"}, "shortest_distance_across": "2.16 Å, from the electrode's Ta to the film's O"}, "definitions": "The permittivity is along the film's normal. For a film of thickness t, 1/C per area is t/(ε ε₀) plus this one interface's inverse capacitance, and a capacitor's other interface adds its own. t counts from where the film would begin if all its atoms had the density of its middle, and each Å by which that plane is moved into the film adds 11.29/ε m²/F. A negative value only means that the film acts thinner than t. The added oxide thickness is the same quantity in Å of SiO₂. The electrode's imperfect screening is included. A small part of that, the Fermi level's rise within its bands, was worked out from its levels outside the program. Here t counts from 1.16 Å above the electrode's highest atom. Our DFT code's own output counts t from the input's dielectric_boundary, midway between the two sides, and lacks that small part, so it prints another value.", "with_relaxed_ions": {"method": "r²SCAN+rVV10, on 6×4 k-points with 0.15 eV of Gaussian smearing. A charged sheet over the film draws in 3×10¹² electrons per cm², and the values come from a straight line through the potential's change in the film. The ions relax in its field, at 0 K, with the film free along its normal and in shear but clamped in its plane. Constant forces cancel those that the first relaxation left.", "program": "Our DFT code (PAW, 500 eV)", "known_error": "The permittivity was a median of 4% from measurements at room temperature, on 39 crystals, but four of the five measured above 30 came out 18 to 110% too high. The inverse capacitance failed its check, and in trials on about 40 stacks a thicker film, a tighter relaxation or an electrode's finer k-mesh moved it by up to 0.8 m²/F, but for one that then fell into another structure.", "warnings": ["Some of these results are doubtful; see the notes after them."], "errors_from_the_lines_bend_and_any_leak_alone": {"permittivity": 0.1, "inverse_capacitance_m2_per_F": 0.8}, "static_permittivity": 4.67, "inverse_interface_capacitance_m2_per_F": -1.0, "added_oxide_thickness_A": -0.3, "notes_on_the_results": {"warnings": ["The gate stack's results may be far off because 0.1% of the carriers leaked into the film. Try fewer carriers or a smaller smearing width. If the film atoms closest to the channel are conducting, move dielectric_boundary past them.", "The gate stack's results may be inaccurate because the permittivity varies by 2.8% near the middle of the film. Use a thicker film of one material."]}}, "with_frozen_ions": {"method": "r²SCAN+rVV10, on 6×4 k-points with 0.15 eV of Gaussian smearing. A charged sheet over the film draws in 3×10¹² electrons per cm², and the values come from a straight line through the potential's change in the film. The ions are frozen.", "program": "Our DFT code (PAW, 500 eV)", "known_error": "The permittivity was 5% too high on average, against 36 measured crystals. This inverse capacitance wasn't compared with measurements. A k-mesh twice as fine moved it by up to 0.3 m²/F on ten electrodes. VASP repeated it within 0.5 on five of the six stacks that had a value in both codes.", "warnings": ["Some of these results are doubtful; see the notes after them."], "errors_from_the_lines_bend_and_any_leak_alone": {"permittivity": 0.02, "inverse_capacitance_m2_per_F": 0.5}, "electronic_permittivity": 2.46, "inverse_interface_capacitance_m2_per_F": -1.3, "added_oxide_thickness_A": -0.5, "notes_on_the_results": {"warnings": ["The gate stack's results may be far off because 0.1% of the carriers leaked into the film. Try fewer carriers or a smaller smearing width. If the film atoms closest to the channel are conducting, move dielectric_boundary past them."]}}, "bulk_crystal": {"method": "The dielectric response of the film's bulk crystal in r²SCAN+rVV10, along the film's normal, at 0 K and in a fixed cell", "program": "our DFT code", "known_error": "Against measurements, the electronic value was 5% too high on average (41 crystals). The static one was a median of 5% off (43), but up to 60% too high where a mode is soft, and over three times too high in rutile.", "pressure_at_this_lattice_GPa": -0.2, "static_permittivity": 4.59, "electronic_permittivity": 2.44}, "structure": {"about": "As relaxed above. The first 63 atoms are the film's.", "cell_in_the_plane_A": [[4.874, 0.0], [2.437, 6.84]], "symbols": "O Si O O Si O O Si O O Si O O Si O O Si O O Si O O Si O O Si O O Si O O Si O O Si O O Si O O Si O O Si O O Si O O Si O O Si O O Si O O Si O O Si O Ta Ta Ta Ta Ta Ta Ta Ta Ta Ta Ta Ta Ta Ta Ta Ta Ta Ta", "positions_A": "3.54 1.31 37.36; 1.25 3.19 35.61; 4.12 6.13 36.69; 2.21 4.27 36.26; 2.64 0.61 36.35; 4.63 3.65 35.71; 1.53 1.66 35.56; 3.63 4.92 35.82; 3.39 0.01 34.95; 3.42 5.32 34.24; 3.46 0.48 33.45; 1.57 3.49 33.64; 4.47 1.74 33.24; 2.47 4.84 33.06; 2.07 0.96 32.77; 6.36 6.01 32.57; 1.03 2.16 32.70; 3.32 4.36 31.78; 0.93 2.67 31.17; 3.46 4.82 30.23; 4.03 0.97 30.18; 4.46 6.08 30.05; 4.94 2.27 29.85; 2.02 5.23 29.64; 4.00 3.53 29.44; 5.90 6.49 29.45; 1.04 1.97 28.61; 5.82 6.81 27.86; 1.03 2.29 27.02; 4.00 5.24 26.85; 1.98 3.56 26.72; 4.93 6.53 26.55; 4.42 2.63 26.50; 1.56 0.98 26.24; 3.46 3.89 26.17; 5.88 6.29 25.27; 3.43 4.12 24.57; 5.91 6.51 23.67; 1.57 2.58 23.51; 4.44 0.92 23.31; 2.51 3.87 23.27; 4.43 6.83 23.11; 6.44 5.16 22.98; 1.04 1.25 22.76; 3.47 3.64 22.01; 1.05 1.51 21.16; 3.45 3.90 20.42; 6.41 6.85 20.37; 4.39 5.18 20.09; 4.89 1.27 19.93; 1.95 4.24 19.92; 3.98 2.58 19.69; 5.89 5.52 19.62; 0.76 0.94 18.54; 5.91 5.86 18.04; 1.14 1.27 17.01; 4.15 4.15 17.13; 2.33 2.34 17.06; 5.05 5.43 16.76; 4.75 1.80 16.09; 4.10 6.72 16.28; 3.46 3.04 16.09; 5.96 5.23 15.44; 2.31 6.39 6.00; 4.75 6.39 7.41; 2.31 6.39 9.03; 4.75 6.40 10.73; 2.33 6.41 12.33; 4.86 6.30 13.91; 2.31 1.83 6.00; 4.75 1.83 7.41; 2.31 1.83 9.04; 4.75 1.83 10.74; 2.30 1.83 12.38; 4.70 1.86 13.83; 4.75 4.11 6.00; 2.31 4.11 7.41; 4.74 4.11 9.03; 2.30 4.10 10.73; 4.73 4.10 12.31; 2.26 4.18 13.95"}, "run_times": ["structure search with the learned potential PET-MAD and D3 (81 atoms): 266 s on 16 vCPUs (AMD EPYC).", "r²SCAN+rVV10 relaxation of the stack in our DFT code (81 atoms): 479 s on 16 vCPUs (AMD EPYC).", "r²SCAN+rVV10 gating of the stack with frozen ions in our DFT code (81 atoms): 667 s on 16 vCPUs (Intel Xeon).", "r²SCAN+rVV10 gating of the stack with relaxed ions in our DFT code (81 atoms): 1,214 s on 16 vCPUs (AMD EPYC).", "r²SCAN+rVV10 dielectric response of the bulk crystal in our DFT code (9 atoms): 28 s on 16 vCPUs (AMD EPYC)."]}